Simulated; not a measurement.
{"formula": "YSbO3", "space_group": "R3m", "property": "spin–orbit splittings at the band edges", "method": {"name": "r²SCAN with spin–orbit coupling", "program": "dft", "known_error": "In our tests on 11 semiconductors with no atom heavier than tellurium, r²SCAN's split-off energies were typically 5% under the measured ones (in Carrier and Wei, arXiv:cond-mat/0403409), while its gaps are usually too narrow, and its spin splittings have had only one test against measurement (Sakano et al., arXiv:1205.3005)."}, "notes": ["The bands, and so the gap, were made self-consistent with spin–orbit coupling, with no atom moved.", "Coordinates of k are in the reciprocal axes of the conventional cell.", "The remaining notes are on the crystal's structure and ground state.", "The gap in r²SCAN is typically 20 to 30% too narrow, by our tests."], "values": {"r²SCAN_gap_without_the_coupling_eV": 4.0, "r²SCAN_gap_with_the_coupling_eV": 3.98, "valence_top_at": "near k = (0.34, 0.32, 0.48)", "conduction_bottom_at": "near k = (0.49, 0, 0.49)", "valence_spin_splitting_meV": 9, "conduction_spin_splitting_meV": 5, "conduction_spin_splitting_coefficient_α_eV_Å": 0.18}, "structure": {"cell": {"a": 6.221, "c": 7.939}, "sites": [["Y", "3a", 0, 0, 0], ["Sb", "3a", 0, 0, 0.3834], ["O", "9b", 0.1884, 0.8116, 0.8962]], "relaxed_in": "r²SCAN", "starting_structure": "a calculated one from the Alexandria database"}, "ground_state": {"method": "r²SCAN", "program": "dft", "energy_above_hull_meV_per_atom": 120, "magnetic_order": "none"}, "notes_on_the_results": {"notes": ["Without the coupling, neither edge is a threefold level that lies clear of the other bands, so no split-off energy is given.", "Spins at the valence edge: the band's two branches lie 9.2 meV apart. The edge is a valley away from the k-points at which time reversal makes them meet, so it has no linear coefficient.", "Spins at the conduction edge: the band's two branches lie 5.0 meV apart. The edge lies 0.015 Å⁻¹ from the zone-boundary point k = (0.5, 0, 0.5), where time reversal makes them meet, and 1.3 meV lower than the band there. Near that point they part by 2αk, with a linear coefficient α of 0.18 eV Å roughly along [2 1 2], 0.12 along [0 1 0], and next to nothing at right angles to both. The spins mix Rashba's pattern with Dresselhaus's. Their component along any one axis makes up at most 67% of their squared length, with each direction of k weighted by its splitting squared. The points that are equivalent to it, or nearly, have other axes, and over them all the share is 35%. Rashba's pattern makes up 76% of the spins' squared length, with the same weights."]}, "run_times": {"this_property": ["r²SCAN+SOC single point with band energies (5 atoms, 108 k-points, with a search for the band edges over many further k-points): 9 s on 16 vCPUs (AMD EPYC)."]}}